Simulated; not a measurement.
{"formula": "KCdScCl6", "space_group": "P-31c", "property": "Bader charges", "method": {"name": "r²SCAN+rVV10, with Bader's analysis of the density", "program": "our DFT code", "known_error": "In our tests on over 100 crystals, our DFT code's and VASP's mean charges of an element differed by 0.01 e in the median, and by about 0.3 e at most, in perchlorates, where our DFT code's match a calculation with all the electrons."}, "notes": ["A Bader charge is not an oxidation state: in a salt it's usually smaller, and in an alloy it also counts how the atoms share the space.", "Our own script averages the atoms' charges, and gives any maximum of the density on a bond between two like atoms of a non-metal or metalloid to those atoms.", "The remaining notes are on the crystal's structure and ground state.", "The gap of a halide in r²SCAN+rVV10 is typically 25 to 35% too narrow, by our tests."], "structure": {"cell": {"a": 6.664, "c": 13.168}, "sites": [["K", "2b", 0, 0, 0], ["Cd", "2c", "1/3", "2/3", 0.25], ["Sc", "2d", "2/3", "1/3", 0.25], ["Cl", "12i", 0.0149, 0.3783, 0.6395]], "relaxed_in": "r²SCAN+rVV10", "starting_structure": "a calculated one from the Alexandria database"}, "values": {"mean_charges_e": {"K": 0.88, "Cd": 1.24, "Sc": 2.03, "Cl": -0.69}, "mean_basin_volumes_Å3": {"K": 21.6, "Cd": 15.8, "Sc": 9.6, "Cl": 33.5}}, "ground_state": {"method": "r²SCAN+rVV10", "program": "our DFT code", "energy_above_hull_meV_per_atom": 10, "magnetic_order": "none"}, "notes_on_the_results": {"notes": ["The basins leave out 2% of the cell, where the density is under 0.001 electrons per bohr³."]}, "run_times": {"this_property": ["Our DFT code, r²SCAN+rVV10 single point with Bader charges (18 atoms, 108 k-points): 22 s on 16 vCPUs (Intel Xeon)."]}}